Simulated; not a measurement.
{"formula": "NaNbO3", "space_group": "Pbcm", "property": "relaxed structure and ground state", "method": {"name": "rev-vdW-DF2", "program": "VASP 6.6.1", "in_general": "The crystal is relaxed with density functional theory in VASP, a plane-wave PAW code, using rev-vdW-DF2, a nonlocal van der Waals functional, with spin. DFT starts from a learned potential's guess (PET-MAD or PET-OMat) where that lies near the starting structure, and from the starting structure too where the guess goes far. A few collinear magnetic orders are tried wherever a moment survives, and the relaxation keeps the starting symmetry unless such an order lowers it. All this is at 0 K, for perfectly ordered crystals, without zero-point energy, spin–orbit coupling or a Hubbard U. VASP gives the energies, forces and stresses, and our own optimiser moves the atoms and the cell, with the stress corrected for the finite cutoff."}, "values": {"volume_Å3_per_atom": 11.97, "density_g_per_cm3": 4.55, "formation_energy_eV_per_atom": -2.651, "band_gap_eV": 2.18, "least_direct_gap_eV": 2.19, "magnetic_order": "none"}, "structure": {"cell": {"a": 5.511, "b": 5.565, "c": 15.607}, "sites": [["Na", "4c", 0.2452, 0.25, 0], ["Na", "4d", 0.2503, 0.2432, 0.25], ["Nb", "8e", 0.2526, 0.7653, 0.125], ["O", "4c", 0.6789, 0.25, 0], ["O", "4d", 0.1804, 0.7621, 0.25], ["O", "8e", 0.0296, 0.0288, 0.1072], ["O", "8e", 0.4657, 0.0332, 0.643]], "relaxed_in": "rev-vdW-DF2", "starting_structure": "a measured one from the Crystallography Open Database", "before_relaxation": {"space_group": "Pbcm", "cell": {"a": 5.501, "b": 5.562, "c": 15.537}, "sites": [["Na", "4c", 0.229, 0.25, 0], ["Na", "4d", 0.229, 0.217, 0.25], ["Nb", "8e", 0.2531, 0.7344, 0.1251], ["O", "4c", 0.678, 0.25, 0], ["O", "4d", 0.213, 0.778, 0.25], ["O", "8e", 0.035, 0.022, 0.113], ["O", "8e", 0.477, 0.051, 0.651]]}}, "measured": ["Measured at an unlisted temperature: a = 5.501 Å, b = 5.562 Å and c = 15.537 Å (Mishchuk et al., Inorganic Materials, 2004; COD 9014348). The relaxed volume is 0.7% larger. In the measured cell, the relaxed fractional coordinates put every atom within 0.20 Å of its measured place."], "notes_on_the_results": {"notes": ["Relaxed NaNbO₃: space group Pbcm, 40 atoms in the primitive cell, 11.97 Å³ per atom, 4.55 g/cm³", "Neighbours: Na1 and Na2 have 9 O (3 at 2.38 to 2.40 and 6 at 2.70 to 2.91 Å) [3 more O at 3.12 to 3.16 Å]. Nb has 6 O at 1.93 to 2.06 Å [NbO₆ octahedron, angles 86 to 95°]. O1, O2, O3 and O4 have 2 Nb at 1.93 to 2.06 Å (155 to 161° apart) and 3 Na (1 at 2.38 to 2.40 and 2 at 2.70 to 2.91 Å). The shortest Na–Nb distance is 3.30 Å, Na–Na 3.88 Å and Nb–Nb 3.90 Å.", "DFT ends in this structure from the starting structure. From a learned potential's guess it ends instead in another form, with space group Pbcm and 11.95 Å³ per atom, which is 7 meV per atom lower.", "Written out, that form is {\"group\": \"Pbcm\", \"cell\": {\"a\": 5.515, \"b\": 5.587, \"c\": 15.518}, \"sites\": [[\"Na\", \"4c\", 0.2572, 0.25, 0], [\"Na\", \"4d\", 0.259, 0.2062, 0.25], [\"Nb\", \"8e\", 0.2442, 0.7259, 0.1252], [\"O\", \"4c\", 0.6824, 0.25, 0], [\"O\", \"4d\", 0.1807, 0.7743, 0.25], [\"O\", \"8e\", 0.0414, 0.0444, 0.1078], [\"O\", \"8e\", 0.4583, 0.0344, 0.6429]]}", "Neighbours in that form: Na1 has 9 O (3 at 2.35 and 6 at 2.76 to 2.87 Å) [3 more O at 3.15 to 3.17 Å]. Na2 has 10 O (8 at 2.45 to 2.67 and 2 at 3.11 to 3.20 Å) [2 more O at 3.34 Å]. Nb has 6 O at 1.89 to 2.14 Å [NbO₆ octahedron, uneven bonds, angles 84 to 97°]. O1 and O3 have 2 Nb at 1.89 to 2.12 Å (151 to 157° apart) and 3 Na (1 at 2.35 and 2 at 2.67 to 2.87 Å). O2 has 2 Nb at 1.99 Å (154° apart) and 4 Na (2 at 2.45, 1 at 3.11 and 1 at 3.20 Å). O4 has 2 Nb at 1.89 and 2.14 Å (160° apart) and 3 Na (1 at 2.46, 1 at 2.65 and 1 at 2.76 Å). The shortest Na–Nb distance is 3.29 Å, Na–Na 3.86 Å and Nb–Nb 3.87 Å.", "What follows is of the first structure, and not of that form.", "Formation energy: −2.651 eV per atom, from bcc Na (space group Im-3m), bcc Nb (space group Im-3m) and O₂ molecules.", "Magnetism: no moments survive from a start with parallel spins.", "Band gap (rev-vdW-DF2): 2.18 eV, indirect, from Γ to the zone-boundary point k = (0.5, 0.5, 0). The least direct gap is 2.19 eV, at Γ. Here k is in the reciprocal axes of the conventional cell."]}, "run_times": {"this_calculation": ["The learned potential PET-MAD, first guess at the structure, which DFT may not use (40 atoms): 10 s on 4 vCPUs (AMD EPYC).", "VASP, rev-vdW-DF2 single point, 4 runs (40 atoms): from 3.8 min (12 k-points, spin-polarised, light settings) to 14 min (50 k-points) on 32 vCPUs, summing to 35 min.", "The learned potential PET-OMat, finite-difference Hessian to precondition DFT's relaxation, 3 runs (40 atoms): 18 to 21 s each on 4 vCPUs (AMD EPYC), summing to 57 s.", "VASP, rev-vdW-DF2 relaxation, 3 runs (40 atoms): from 6.2 min (12 k-points, 3 steps) to 12 min (9 k-points, 8 steps) on 32 vCPUs (AMD EPYC), summing to 26 min.", "VASP, rev-vdW-DF2 single point with band energies (40 atoms, 18 k-points, bands at 84 k-points): 17 min on 32 vCPUs (AMD EPYC).", "Together these used 42 vCPU-hours."]}}